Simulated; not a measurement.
{"formula": "HoTaO4", "space_group": "C2/c", "property": "point defect", "of": {"defect": "interstitial Ta"}, "method": {"name": "r²SCAN supercell at one k-point, searched from several starting structures in PBEsol, relaxed in VASP, given its energies by single points in our DFT code, corrected for its size, and set against HSE06's band edges", "program": "VASP 6.6.1 for the supercells' structures, with our DFT code for their energies, our DFT code for the band edges and the permittivity, and pydefect 0.10.1 for the correction", "known_error": "This sort of defect wasn't checked systematically, but donors' levels deeper than 0.1 eV were 0.4 eV from measured ones on average, and anion vacancies' 0.6 eV; formation energies were 0.5 eV off for Schottky and Frenkel pairs, nearly all in halides, and a like calculation of neutral oxygen vacancies was 0.8 eV off. All those tests but the oxygen vacancies' had VASP's energies for the supercells, and not our DFT code's. The cells weren't relaxed again in our DFT code, which would usually change the energies only slightly. A capture's relaxation and emission peak are more sensitive to that."}, "notes": ["Charges from +5 to −1 were calculated, in a supercell of 60 atoms whose images lie 9.8 Å apart. There, at one mean-value k-point, away from Γ, VASP relaxed 20 defect structures with PBEsol, and then, with r²SCAN, the best at each charge that the defect held. A relaxation stops, often at its first step in the second functional, once it is predicted to gain under 4 meV more in the first or 8 meV in the second, and that gain is counted. One that runs out of steps may have up to 50 meV left. The size correction (after Kumagai and Oba) uses a static permittivity of 13 to 29 by axis.", "The remaining notes are on the crystal's structure and ground state.", "Ho is calculated as trivalent, with its 4f electrons held in the core, so their moment and levels are left out. Its PAW file is pslibrary's, regenerated with an added f projector that was set by agreement with VASP.", "The gap in r²SCAN is usually too narrow, but the 4f levels that are left out, above all Pr's and Tb's, can really lie inside a wide gap, and make the real one narrower still.", "The ground state's values with spin–orbit coupling are our DFT code's without it, plus the changes that VASP finds in r²SCAN, since our DFT code can't add it with our PAW files that hold 4f electrons in the core."], "caution": "Some of these results are doubtful; see the notes after them.", "values": {"host_band_gap_eV": 5.72, "stable_charges": [5, 3, 2, 1, 0, -1], "transition_levels": [{"charges": "+5/+3", "above_valence_band_eV": 3.11, "below_conduction_band_eV": 2.61}, {"charges": "+3/+2", "above_valence_band_eV": 3.63, "below_conduction_band_eV": 2.09}, {"charges": "+2/+1", "above_valence_band_eV": 3.64, "below_conduction_band_eV": 2.08}, {"charges": "+1/0", "above_valence_band_eV": 4.39, "below_conduction_band_eV": 1.33}, {"charges": "0/-1", "above_valence_band_eV": 4.71, "below_conduction_band_eV": 1.01}], "formation_energy_with_fermi_level_at_valence_band_top_eV": {"+5": -12.86, "+4": -9.63, "+3": -6.65, "+2": -3.02, "+1": 0.62, "0": 5.01, "-1": 9.72}, "formation_energy_with_fermi_level_in_mid_gap_eV": 1.43, "growth_for_these_energies": {"favours_the_defect": "most", "chemical_potentials_from_elements_at_0_K_eV": {"Ta": 0.0}, "in_equilibrium_with": ["elemental Ta"]}, "opposite_growth": {"chemical_potentials_from_elements_at_0_K_eV": {"Ta": -8.87}, "in_equilibrium_with": ["O₂ gas at 1000 K and 1 bar", "solid Ho₃TaO₇ (structure by analogy)"], "adds_to_formation_energy_eV": 8.87}, "unpaired_electrons": {"+5": 0, "+3": 0, "+2": 1, "+1": 0, "0": 1, "-1": 0}, "capture_of_a_carrier": {"charge_before": 3, "captures": "hole", "zero_phonon_line_eV": 2.98, "relaxation_energy_eV": 0.88, "mean_phonon_energy_meV": 56, "huang_rhys_factor": 15.7, "classical_barrier_to_nonradiative_capture_eV": 1.26, "emission_peak_if_radiative_eV": 2.1, "emission_width_at_300_K_eV": 0.58}}, "structure": {"cell": {"a": 6.963, "b": 10.901, "c": 5.048, "beta": 130.83}, "sites": [["Ho", "4e", 0, 0.1312, 0.25], ["Ta", "4e", 0, 0.6026, 0.25], ["O", "8f", 0.1587, 0.2894, 0.6604], ["O", "8f", 0.2442, 0.4687, 0.2133]], "relaxed_in": "r²SCAN", "starting_structure": "a calculated one from the Materials Project"}, "ground_state": {"method": "r²SCAN", "program": "our DFT code", "energy_above_hull_meV_per_atom": 0, "magnetic_order_without_4f_moments": "none"}, "notes_on_the_results": {"notes": ["Aligned by the mean electrostatic potential, HSE06's valence-band top lies 0.71 eV below r²SCAN's, and its conduction-band bottom 0.37 eV above r²SCAN's, whose gap is 4.64 eV with the supercell's settings. These values leave out spin–orbit coupling, which narrows the ground state's gap by 0.04 eV. The 4f electrons of Ho are held in the core, so any band edge, level or trapping that they would bring is left out. Unless it is said below, a deep level stays put while those edges move, so its depth changes by that edge's shift.", "The formation energies and levels are from single points in our DFT code with r²SCAN, at the same k-point, on the structures that VASP relaxed: the perfect cell's and the defect's at charges of +5, +4, +3, +2, +1, 0 and −1. The elements' energies are our DFT code's too, as the chemical potentials are. The structures, the spins, the orbitals that decide which states count and the relaxation that follows a capture are VASP's. So are r²SCAN's own gap and band edges above, and the energy by which the perfect crystal traps a carrier, which therefore compares only roughly with the energies here. Our DFT code holds the 4f electrons of Ho in the core too, with an f projector that was set by agreement with VASP.", "The level (+5/+3) takes more than one electron at once (negative U), and there the charge +4 lies 0.13 eV higher.", "At a charge of +3, it has 6 O at 1.97 to 2.25 Å. At a charge of +2, with one unpaired electron and 74% of the atoms' spin on two Ta, it has 6 O at 2.01 to 2.27 Å. At a charge of +1, it has 6 O at 2.06 to 2.26 Å. At a charge of +5, it has 6 O at 1.85 to 2.08 Å, and one Ta atom has moved 1.1 Å away from it. At a charge of 0, with one unpaired electron and 82% of the atoms' spin on three Ta, it has 6 O at 2.10 to 2.24 Å.", "At a charge of +3 the defect can capture a hole from the valence-band top, which frees 2.98 eV. The atoms then move, by 4.3 amu^½ Å in mass-weighted distance, and give 0.88 eV to phonons, so the emission peaks at 2.10 eV. Of that relaxation, 0.25 eV is the correction for the cell's size, mostly for the ions' polarisation beyond it. The motion and its forces are only those within the cell. By the forces that set off that motion, the phonons' mean energy is 56 meV, and so the Huang–Rhys factor is 16. That makes the band 0.52 eV wide at half its height in the cold, and 0.58 eV at 300 K. The two states' parabolas cross 1.3 eV up, which is the classical barrier to capture without light. Any error in HSE06's gap passes into these energies. This capture is at the level (+4/+3), 2.98 eV above the valence-band top and 2.74 eV below the conduction-band bottom. That isn't among the levels above, since the state at a charge of +4 misses being stable by 0.13 eV where it comes nearest. In that state, with one unpaired electron and 57% of the atoms' spin on one Ta, it has 6 O at 1.97 to 2.11 Å. Stiff modes rule the phonons' mean energy, so the Huang–Rhys factor is a lower bound. This isn't the light of a transition within Ta's own d or f shells, which wasn't calculated. The hole is taken from its band's edge, though by this method it first traps itself in this crystal, by 0.45 eV, which would lower the zero-phonon line by as much. In our tests in GaN, this method's emission peaks were 0.15 to 0.9 eV too low.", "Where Ta has a partly filled d or f shell, its levels are less sure, since r²SCAN misplaces such a shell. At a charge of +5 the correction for the cell's size is 3.5 eV. It takes the charge as a point, and hasn't been tested here at so high a charge, so what rests on that state is less sure than usual.", "O₂ is taken as no richer than at 1000 K and 1 bar, and all else is at 0 K. With the Fermi level less than 2.57 eV above the valence-band top its energy is below zero, so it would form until it had pushed the Fermi level back.", "The size correction reaches 3.5 eV, so the energy at a charge of +5, +4 and +3 is less sure. The charge +2 is stable by only 0.01 eV, which is within this method's error, so it may not be stable at all. Its structure at a charge of −1 isn't described here, and may differ by bonds that are broken or made. Each charge's spin was chosen at a k-point that splits degenerate levels, and in PBEsol unless another came close there, so a higher one may be the true one. Only its likeliest places were calculated, so a lower one may have been missed. Only the nearest neighbours are listed, so longer bonds may be left out. In such a compound of Ta, HSE06's gap may be too wide as well as too narrow, and the levels' depths err with it. The edges' error also passes into the formation energies of charged states, and of those with a shallow or localised carrier.", "Another form of this crystal is 3 meV per atom lower, so this one may be unstable to a distortion that this supercell can't hold."]}, "run_times": {"this_property": ["Our DFT code, r²SCAN single point (12 atoms, 75 k-points): 6 s on 4 vCPUs (AMD EPYC 9R45).", "Our DFT code, r²SCAN single point, 8 runs (1 k-point): from 3 s (60 atoms) to 73 s (61 atoms, spin-polarised, charged cell) on 16 vCPUs (Intel Xeon), summing to 5.5 min.", "Our DFT code, HSE06 single point with band energies (12 atoms, 45 k-points, bands at 4 k-points): 52 s on 16 vCPUs (Intel Xeon).", "Our DFT code, r²SCAN single point with band energies (12 atoms, 147 k-points, bands at 4 k-points): 11 s on 4 vCPUs (Intel Xeon 6975P-C).", "Our DFT code, r²SCAN DFPT Γ-point phonons, permittivity and Born charges with their ground state (12 atoms, 75 k-points, 144-point k-mesh for the field's response in a reduced basis, 672-point k-mesh for the sum of the electric susceptibility): 11 min on 4 vCPUs (Intel Xeon 6975P-C).", "pydefect, finite-size charge corrections, 25 runs: 2 to 4 s each on 4 vCPUs (AMD EPYC), summing to 66 s.", "Its runs, timed or not, include those on the perfect crystal, and any on an element, but not those behind its hull of competing phases."]}}